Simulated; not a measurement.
{"formula": "Pd8GaGe2", "space_group": "C2/m", "property": "electric field gradients and quadrupole couplings", "method": {"name": "r²SCAN", "program": "our DFT code", "known_error": "In our tests on 74 crystals, 83 quadrupole couplings of various elements lay typically 10% from the measured ones, and within 25% four times in five, though small ones can be far off."}, "notes": ["The gradients are for atoms at rest. Vzz is the tensor's principal value of largest size. A coupling is the size of eQVzz/h, for the isotope's tabulated quadrupole moment Q (Stone, IAEA, INDC(NDS)-0833, 2021). A site's number counts its element's sites in the structure's order."], "caution": "Some of these results are doubtful; see the notes after them.", "values": {"sites": {"Pd1": {"Vzz_1e21_V_per_m2": -2.86, "asymmetry": 0.43, "isotope": "105Pd", "quadrupole_coupling_size_MHz": 45.6, "highest_NQR_line_MHz": 13.2}, "Pd2": {"Vzz_1e21_V_per_m2": -1.04, "asymmetry": 0.29, "isotope": "105Pd", "quadrupole_coupling_size_MHz": 16.6, "highest_NQR_line_MHz": 4.89}, "Pd3": {"Vzz_1e21_V_per_m2": -2.52, "asymmetry": 0.3, "isotope": "105Pd", "quadrupole_coupling_size_MHz": 40.2, "highest_NQR_line_MHz": 11.9}, "Pd4": {"Vzz_1e21_V_per_m2": 4.62, "asymmetry": 0.06, "isotope": "105Pd", "quadrupole_coupling_size_MHz": 73.8, "highest_NQR_line_MHz": 22.1}, "Ga": {"Vzz_1e21_V_per_m2": 3.96, "asymmetry": 0.53, "Vzz_axis": "at 87° to its shortest bond (to Pd)", "isotope": "69Ga", "quadrupole_coupling_size_MHz": 16.4, "highest_NQR_line_MHz": 8.56}, "Ge": {"Vzz_1e21_V_per_m2": -2.27, "asymmetry": 0.54, "isotope": "73Ge", "quadrupole_coupling_size_MHz": 10.7, "highest_NQR_line_MHz": 1.75}}}, "structure": {"cell": {"a": 14.388, "b": 4.084, "c": 6.012, "beta": 110.32}, "sites": [["Pd", "4i", 0.0938, 0, 0.4607], ["Pd", "4i", 0.1721, 0, 0.9572], ["Pd", "4i", 0.3087, 0, 0.7102], ["Pd", "4i", 0.472, 0, 0.2189], ["Ga", "2a", 0, 0, 0], ["Ge", "4i", 0.3198, 0, 0.315]], "relaxed_in": "r²SCAN", "starting_structure": "a calculated one from the Alexandria database"}, "ground_state": {"method": "r²SCAN", "program": "our DFT code", "energy_above_hull_meV_per_atom": 29, "magnetic_order": "none"}, "notes_on_the_results": {"notes": ["By Löwdin's projections, Ga's p orbital along the axis of Vzz holds 0.73 electrons, and the two across it 0.76 each on average. These counts move charge from anions to cations, so they compare only between sites with like neighbours, and to about 0.03 electron. In our tests an imbalance of under 0.2 electron followed the gradient poorly.", "The gradient at Pd1, Pd2, Pd3 and Pd4 is what is left of large parts that cancel. In our repeats of gradients over 0.3 × 10²¹ V/m² that passed our other checks, our DFT code's and VASP's sizes differed by over a quarter at 3 of 36 sites of Pd and 12 of 55 of Pt.", "At Pd1, Pd2, Pd3, Pd4 and Ge, a coarser mesh of k-points may change the gradient by up to a quarter, or by 0.04 × 10²¹ V/m² where it is small."]}, "run_times": {"this_property": ["Our DFT code, r²SCAN single point with electric field gradients, 2 runs (11 atoms): 16 s (560 k-points) and 34 s (1,296 k-points) on 16 vCPUs (AMD EPYC).", "Our DFT code, r²SCAN single point (11 atoms, 560 k-points): 22 s on 16 vCPUs (AMD EPYC).", "Together these used 19 vCPU-minutes."]}}